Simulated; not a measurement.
{"formula": "C10H4Cl2N2S", "space_group": "P-1", "property": "electric field gradients and quadrupole couplings", "method": {"name": "r²SCAN+rVV10", "program": "dft", "known_error": "In our tests on 74 crystals, 83 quadrupole couplings of various elements lay typically 10% from the measured ones, and within 25% four times in five, though small ones can be far off."}, "notes": ["The gradients are for atoms at rest. Vzz is the tensor's principal value of largest size. A coupling is the size of eQVzz/h, for the isotope's tabulated quadrupole moment Q (Stone, IAEA, INDC(NDS)-0833, 2021). A site's number counts its element's sites in the structure's order.", "Our tests had no ²H, and no ¹⁴N in a molecule. Where water or a CH₃, NH₃ or NH₄ group turns, a measured coupling is an average, and can be far smaller."], "caution": "Some of these results are doubtful; see the notes after them.", "structure": {"cell": {"a": 6.647, "b": 8.581, "c": 9.459, "alpha": 67.71, "beta": 82.33, "gamma": 70.02}, "sites": [["C", "2i", 0.1525, 0.3066, 0.3436], ["C", "2i", 0.1799, 0.3295, 0.1897], ["C", "2i", 0.1937, 0.0682, 0.6143], ["C", "2i", 0.2032, 0.1337, 0.4499], ["C", "2i", 0.2559, 0.1836, 0.1415], ["C", "2i", 0.262, 0.8857, 0.6707], ["C", "2i", 0.2803, 0.9867, 0.401], ["C", "2i", 0.2865, 0.7505, 0.8172], ["C", "2i", 0.3066, 0.0111, 0.2465], ["C", "2i", 0.3194, 0.8286, 0.5364], ["H", "2i", 0.0949, 0.4193, 0.3808], ["H", "2i", 0.1453, 0.4623, 0.1045], ["H", "2i", 0.2753, 0.2067, 0.0203], ["H", "2i", 0.366, 0.8979, 0.2101], ["N", "2i", 0.355, 0.5821, 0.8428], ["N", "2i", 0.3929, 0.6663, 0.5403], ["S", "2i", 0.4284, 0.5037, 0.7049], ["Cl", "2i", 0.1066, 0.2107, 0.7119], ["Cl", "2i", 0.2173, 0.8094, 0.9784]], "relaxed_in": "r²SCAN+rVV10", "starting_structure": "a measured one from the Crystallography Open Database"}, "values": {"sites": {"C1": {"Vzz_1e21_V_per_m2": 2.68, "asymmetry": 0.16}, "C2": {"Vzz_1e21_V_per_m2": 3.34, "asymmetry": 0.04}, "C3": {"Vzz_1e21_V_per_m2": 2.72, "asymmetry": 0.89}, "C4": {"Vzz_1e21_V_per_m2": 2.56, "asymmetry": 0.52}, "C5": {"Vzz_1e21_V_per_m2": 2.82, "asymmetry": 0.06}, "C6": {"Vzz_1e21_V_per_m2": 0.86, "asymmetry": 0.68}, "C7": {"Vzz_1e21_V_per_m2": 2.0, "asymmetry": 0.49}, "C8": {"Vzz_1e21_V_per_m2": -2.58, "asymmetry": 0.32}, "C9": {"Vzz_1e21_V_per_m2": 3.08, "asymmetry": 0.13}, "C10": {"Vzz_1e21_V_per_m2": 2.36, "asymmetry": 0.55}, "H1": {"Vzz_1e21_V_per_m2": 2.86, "asymmetry": 0.07, "isotope": "2H", "quadrupole_coupling_size_MHz": 0.198, "highest_NQR_line_MHz": 0.152}, "H2": {"Vzz_1e21_V_per_m2": 2.85, "asymmetry": 0.06, "isotope": "2H", "quadrupole_coupling_size_MHz": 0.197, "highest_NQR_line_MHz": 0.15}, "H3": {"Vzz_1e21_V_per_m2": 2.89, "asymmetry": 0.06, "isotope": "2H", "quadrupole_coupling_size_MHz": 0.2, "highest_NQR_line_MHz": 0.153}, "H4": {"Vzz_1e21_V_per_m2": 2.89, "asymmetry": 0.05, "isotope": "2H", "quadrupole_coupling_size_MHz": 0.2, "highest_NQR_line_MHz": 0.152}, "N1": {"Vzz_1e21_V_per_m2": -7.45, "asymmetry": 0.37, "isotope": "14N", "quadrupole_coupling_size_MHz": 3.68, "highest_NQR_line_MHz": 3.1}, "N2": {"Vzz_1e21_V_per_m2": -8.12, "asymmetry": 0.04, "isotope": "14N", "quadrupole_coupling_size_MHz": 4.01, "highest_NQR_line_MHz": 3.05}, "S": {"Vzz_1e21_V_per_m2": 24.0, "asymmetry": 0.64, "isotope": "33S", "quadrupole_coupling_size_MHz": 40.3, "highest_NQR_line_MHz": 21.5}, "Cl1": {"Vzz_1e21_V_per_m2": 35.2, "asymmetry": 0.19, "Vzz_axis": "towards a neighbouring C", "isotope": "35Cl", "quadrupole_coupling_size_MHz": 69.6, "highest_NQR_line_MHz": 35.0}, "Cl2": {"Vzz_1e21_V_per_m2": 34.6, "asymmetry": 0.2, "Vzz_axis": "towards a neighbouring C", "isotope": "35Cl", "quadrupole_coupling_size_MHz": 68.3, "highest_NQR_line_MHz": 34.4}}}, "ground_state": {"method": "r²SCAN+rVV10", "program": "dft", "energy_above_hull_meV_per_atom": 334, "magnetic_order": "none"}, "notes_on_the_results": {"notes": ["By Löwdin's projections, Cl1's p orbital along the axis of Vzz holds 1.27 electrons, and the two across it 1.92 each on average; Cl2's p orbital along the axis of Vzz holds 1.27 electrons, and the two across it 1.92 each on average. These counts move charge from anions to cations, so they compare only between sites with like neighbours, and to about 0.03 electron. In our tests such counts followed large changes of a gradient, but not always those of about 10%.", "Where the asymmetry is near 1, Vzz's sign and axis say little.", "The remaining notes are on the crystal's structure and ground state.", "Its volume ends 7% smaller than in the measured structure from which it began. The calculation leaves out thermal and zero-point expansion.", "In our tests on crystals of molecules, so narrow a gap in r²SCAN+rVV10 was typically 25 to 40% narrower than HSE06's, which may itself be too narrow."]}, "run_times": {"this_property": ["r²SCAN+rVV10 single point with electric field gradients (38 atoms, 112 k-points): 21 s on 16 vCPUs (AMD EPYC).", "r²SCAN+rVV10 single point (38 atoms, 112 k-points): 32 s on 16 vCPUs (Intel Xeon).", "Together these used 14 vCPU-minutes."]}}